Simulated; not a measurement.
{"formula": "Zr6TiSb2", "space_group": "P-62m", "property": "optical response and colour of a metal", "method": {"name": "r²SCAN", "program": "dft", "known_error": "In our tests on 21 metals, its reflectance near 633 nm missed the measured one by 4 percentage points in the median, but by 19 to 28 in copper, TiN and AuAl₂, and in an earlier test by 38 in VN."}, "notes": ["The spectrum is that of independent particles, without local fields or spin–orbit coupling. The free electrons' damping isn't calculated, but taken as 0.1 eV. The transitions between bands are smeared by 0.1 eV, and their lifetimes, which would smooth peaks and dips, are left out.", "A reflectance is a flat surface's at normal incidence, and the colour is that of its mirror reflection in daylight. They and ε are means over polarisations. The film is free-standing and has that mean ε, and the sunlight is AM1.5G. The sphere is far smaller than the wavelength, and a value for a range is a mean over photon energy.", "The lowest plasmon is taken as the first energy at which ε₁ rises through zero with an ε₂ under 2, or under 5 if that zero is sharp. The strongest peak of energy loss can lie far higher. Over 8 eV ε₁ often grazes zero, so the plasmon can be many eV wide, and another zero could have counted. Its energy hasn't been tested against measurement."], "structure": {"cell": {"a": 7.726, "c": 3.898}, "sites": [["Zr", "3f", 0.4035, 0, 0], ["Zr", "3g", 0.7557, 0, 0.5], ["Ti", "1a", 0, 0, 0], ["Sb", "2d", "1/3", "2/3", 0.5]], "relaxed_in": "r²SCAN", "starting_structure": "a calculated one from the Open Quantum Materials Database"}, "values": {"unscreened_plasma_energy_of_free_electrons_eV": 1.53, "least_unscreened_plasma_energy_over_polarisations_eV": 1.4, "polarisation_of_plasmon_and_onset": "along c", "lowest_plasmon_eV": 16.71, "interband_onset_eV": null, "reflectance_percent": {"450 nm": 47, "550 nm": 53, "633 nm": 62, "650 nm": 62}, "permittivity_at_633_nm": {"ε1": -6.2, "ε2": 25}, "interband_ε2": {"0.5 eV": 62, "0.75 eV": 59, "1 eV": 47, "1.25 eV": 32, "1.5 eV": 32, "2 eV": 23, "3 eV": 15, "5 eV": 9.7}, "plasmonic_quality_−ε1/ε2_at_633_nm": 0.25, "colour_CIELAB": {"L*": 78, "a*": 5, "b*": 7, "C*": 9}, "sunlight_absorbed_by_an_opaque_piece_percent": 42, "daylight_through_a_10_nm_film_percent": 26, "width_of_hyperbolic_range_eV": 0.0, "absorption_of_a_small_sphere_in_water_um2_per_um3": {"400 to 700 nm": 15, "700 to 1350 nm": 4.1}, "mean_interband_ε2_from_800_to_2500_nm": 46}, "ground_state": {"method": "r²SCAN", "program": "dft", "energy_above_hull_meV_per_atom": 26, "magnetic_order": "none"}, "notes_on_the_results": {"notes": ["The free electrons' plasma energy is 1.53 eV (1.4 across c and 1.8 along c). The plasmon is given for light polarised along c, where the crystal conducts best. That polarisation's ε₁ first rises through zero at 2.27 eV, but with an ε₂ of 18 that is too damped to count as a plasmon. The lowest zero that is sharp, or has little loss, is the plasmon at 16.71 eV.", "For light polarised along c, the ε₂ of the transitions between bands is already over 1 at 0.3 eV, the lowest energy that is looked at, so no onset is given. A clear window, in which it stays under 1 just above the plasmon, is looked for only where the plasmon lies under 5 eV.", "At 633 nm, depending on the polarisation, it reflects 63% across c and 60% along c, a contrast of 4 points by the unrounded values.", "The absorption of a small sphere of it in water has no strong, clear peak between 0.5 and 5 eV, but rises to 55 μm² per μm³ by 5 eV. The sphere's plasmon needs ε₁ near −3.5 and a small ε₂.", "From 3.17 eV to 3.77 eV, ε₁ is negative for one polarisation and positive for another, and that is the widest of several such stretches. But to count as hyperbolic it has to be larger in size than ε₂ in both, and no such range is 0.05 eV wide. Within that stretch it comes nearest at 3.59 eV, where ε is 1.5 + 13i across c and −1.5 + 13i along c."]}, "run_times": {"this_property": ["r²SCAN single point with independent-particle optics (9 atoms, 396 k-points, 151 bands, k·p interpolation between the k-points): 2.0 min on 4 vCPUs (AMD EPYC)."]}}